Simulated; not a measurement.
{"formula": "BaCoGe", "space_group": "Cmme", "property": "electric field gradients and quadrupole couplings", "method": {"name": "r²SCAN+rVV10", "program": "dft", "known_error": "In our tests on 74 crystals, none a known magnet or with a U, 83 quadrupole couplings lay typically 10% from the measured ones, but small ones can be far off, and in four salts with nearly degenerate d orbitals Fe's Mössbauer splittings were mostly 1.6 to 3 times too large."}, "notes": ["The gradients are for atoms at rest. Vzz is the tensor's principal value of largest size. A coupling is the size of eQVzz/h, for the isotope's tabulated quadrupole moment Q (Stone, IAEA, INDC(NDS)-0833, 2021).", "The gradients are those of the magnetic state, whose order, uneven filling of the orbitals or slight distortion can give a site a gradient or an asymmetry that the structure's symmetry forbids. Where it makes a site's atoms differ, the largest is given. An NQR line leaves out the hyperfine field of that order, which would split it.", "The remaining notes are on the crystal's structure and ground state.", "r²SCAN puts the magnetic metals Cr, Fe and Co too low in energy beside many of their compounds, so one that has been made can seem unstable, most of all where that element is among its competing phases.", "r²SCAN+rVV10 can give a metal moments that are too large, or that the real one lacks, and can choose the wrong order."], "caution": "Some of these results are doubtful; see the notes after them.", "structure": {"cell": {"a": 5.756, "b": 5.877, "c": 9.847}, "sites": [["Ba", "4g", 0, 0.25, 0.2863], ["Co", "4a", 0.25, 0, 0], ["Ge", "4g", 0, 0.25, 0.8804]], "relaxed_in": "r²SCAN+rVV10", "starting_structure": "a calculated one from the Alexandria database"}, "values": {"sites": {"Ba": {"Vzz_1e21_V_per_m2": -7.96, "asymmetry": 0.15, "isotope": "137Ba", "quadrupole_coupling_size_MHz": 45.4, "highest_NQR_line_MHz": 22.8}, "Co": {"Vzz_1e21_V_per_m2": 1.25, "asymmetry": 0.51, "Vzz_axis": "along a", "isotope": "59Co", "quadrupole_coupling_size_MHz": 12.7, "highest_NQR_line_MHz": 2.65}, "Ge": {"Vzz_1e21_V_per_m2": 4.54, "asymmetry": 0.32, "isotope": "73Ge", "quadrupole_coupling_size_MHz": 21.5, "highest_NQR_line_MHz": 3.56}}}, "ground_state": {"method": "r²SCAN+rVV10", "program": "dft", "energy_above_hull_meV_per_atom": 138, "magnetic_order": "antiferromagnetic"}, "notes_on_the_results": {"notes": ["By Löwdin's projections, Co's d orbitals hold 7.82 electrons, and dxy + dx²−y² − (dxz + dyz)/2 − dz² is +0.09, with z along the axis of Vzz. These counts move charge from anions to cations, so they compare only between sites with like neighbours, and to about 0.03 electron. A positive imbalance makes Vzz more positive, but uneven p orbitals, which aren't counted, often outweigh it.", "At Ba and Ge, a coarser mesh of k-points may change the gradient by up to a quarter, or by 0.04 × 10²¹ V/m² where it is small.", "The remaining notes are on the crystal's structure and ground state.", "The crystal's relaxation began in space group Cmcm with 6 atoms in the primitive cell, and didn't keep that symmetry."]}, "run_times": {"this_property": ["r²SCAN+rVV10 single point with electric field gradients, 2 runs (12 atoms, spin-polarised): 75 s (280 k-points) and 2.8 min (576 k-points) on 16 vCPUs (AMD EPYC).", "r²SCAN+rVV10 single point (12 atoms, 280 k-points, spin-polarised): 1.8 min on 16 vCPUs (AMD EPYC).", "Together these used 94 vCPU-minutes."]}}